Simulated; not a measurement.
{"formula": "Ni3S2", "space_group": "R32", "property": "relaxed structure and ground state", "method": {"name": "optB86b-vdW", "program": "VASP 6.6.1", "in_general": "The crystal is relaxed with density functional theory in VASP, a plane-wave PAW code, using optB86b-vdW, a nonlocal van der Waals functional, with spin. DFT starts from a learned potential's guess (PET-MAD or PET-OMat) where that lies near the starting structure, and from the starting structure too where the guess goes far. A few collinear magnetic orders are tried wherever a moment survives, and the relaxation keeps the starting symmetry unless such an order lowers it. All this is at 0 K, for perfectly ordered crystals, without zero-point energy, spin–orbit coupling or a Hubbard U. VASP gives the energies, forces and stresses, and our own optimiser moves the atoms and the cell, with the stress corrected for the finite cutoff."}, "values": {"volume_Å3_per_atom": 13.22, "density_g_per_cm3": 6.04, "formation_energy_eV_per_atom": -0.415, "band_gap_eV": 0.0, "magnetic_order": "none"}, "structure": {"cell": {"a": 5.697, "c": 7.052}, "sites": [["Ni", "9d", 0.7452, 0, 0], ["S", "6c", 0, 0, 0.2482]], "relaxed_in": "optB86b-vdW", "starting_structure": "a measured one from the Crystallography Open Database", "before_relaxation": {"space_group": "R32", "cell": {"a": 5.746, "c": 7.135}, "sites": [["Ni", "9d", 0.747, 0, 0], ["S", "6c", 0, 0, 0.245]]}}, "measured": ["Measured at an unlisted temperature: a = 5.746 Å and c = 7.135 Å (Fleet, American Mineralogist 62, 341, 1977; COD 9000564). The relaxed volume is 2.8% smaller. In the measured cell, the relaxed fractional coordinates put every atom within 0.03 Å of its measured place."], "notes_on_the_results": {"notes": ["Relaxed Ni₃S₂: space group R32, 5 atoms in the primitive cell, 13.22 Å³ per atom, 6.04 g/cm³", "Neighbours: Ni has 4 S (2 at 2.24 and 2 at 2.27 Å) and 4 Ni (2 at 2.48 and 2 at 2.51 Å) [NiS₄ tetrahedron, angles 101 to 127°]. S has 6 Ni (3 at 2.24 and 3 at 2.27 Å).", "Formation energy: −0.415 eV per atom, from ferromagnetic fcc Ni (space group Fm-3m) and orthorhombic S₈ (space group Fddd).", "Magnetism: no moments. No lower state came from starting with parallel spins.", "Band gap (optB86b-vdW): none, so it is a metal. The density of states at the Fermi level, averaged over about 0.1 eV, is 0.41 per eV per atom."]}, "run_times": {"this_calculation": ["The learned potential PET-OMat, first guess at the structure, which DFT may not use (5 atoms): 16 s on 4 vCPUs (Intel Xeon).", "VASP, optB86b-vdW single point, 5 runs (5 atoms): from 21 s (500 k-points, light settings) to 58 s (500 k-points, spin-polarised, light settings) on 16 vCPUs, summing to 2.9 min.", "The learned potential PET-OMat, finite-difference Hessian to precondition DFT's relaxation (5 atoms): 9 s on 4 vCPUs (Intel Xeon).", "VASP, optB86b-vdW relaxation (5 atoms, 500 k-points, 3 steps): 69 s on 16 vCPUs (Intel Xeon).", "VASP, optB86b-vdW single point with band energies (5 atoms, 686 k-points, bands at 182 k-points): 60 s on 16 vCPUs (Intel Xeon).", "Together these used 83 vCPU-minutes."]}}